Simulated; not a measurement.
{"formula": "Ba5Sr2Ag", "space_group": "Pbam", "property": "Bader charges", "method": {"name": "r²SCAN, with Bader's analysis of the density", "program": "our DFT code", "known_error": "In our tests on over 100 crystals, our DFT code's and VASP's mean charges of an element differed by 0.01 e in the median, and by about 0.3 e at most, in perchlorates, where our DFT code's match a calculation with all the electrons."}, "notes": ["Sites are numbered by element in the order of the structure's list, and are given only where an element's atoms differ by 0.05 e or more.", "A range is over the atoms of one site, which the magnetic order or its distortion makes unlike.", "A Bader charge is not an oxidation state: in a salt it's usually smaller, and in an alloy it also counts how the atoms share the space.", "Our own script averages the atoms' charges, and gives any maximum of the density on a bond between two like atoms of a non-metal or metalloid to those atoms.", "Electrons between the atoms, as in an electride, count as an atom's unless the density has a maximum there."], "caution": "The crystal's structure or ground state is in some doubt; see the notes after the results.", "structure": {"cell": {"a": 10.666, "b": 19.604, "c": 4.277}, "sites": [["Ba", "2a", 0, 0, 0], ["Ba", "4g", 0.0023, 0.2231, 0], ["Ba", "4h", 0.1859, 0.3984, 0.5], ["Sr", "4h", 0.183, 0.6033, 0.5], ["Ag", "2c", 0, 0.5, 0]], "relaxed_in": "r²SCAN", "starting_structure": "a calculated one from the Alexandria database"}, "values": {"mean_charges_e": {"Ba": 0.27, "Sr": 0.31, "Ag": -1.86}, "charges_of_unlike_sites_e": {"Ba1": 0.23, "Ba2": 0.27, "Ba3": {"from": 0.16, "to": 0.41}, "Sr": {"from": 0.24, "to": 0.38}}, "mean_basin_volumes_Å3": {"Ba": 57.5, "Sr": 51.6, "Ag": 54.2}, "electrons_outside_the_atoms_per_formula_unit": 0.1}, "ground_state": {"method": "r²SCAN", "program": "our DFT code", "energy_above_hull_meV_per_atom": 51, "magnetic_order": "antiferromagnetic"}, "notes_on_the_results": {"notes": ["The density has maxima away from the nuclei, whose 0.10 electrons per formula unit belong to no atom.", "The remaining notes are on the crystal's structure and ground state.", "Only some starts reach its moments, and DFT often gives such a metal moments that the real one lacks, so this one's may not be real.", "In its magnetic order, a distortion shifts atoms by up to 0.09 Å, which is averaged out in the structure that is given."]}, "run_times": {"this_property": ["Our DFT code, r²SCAN single point with Bader charges, with its SCF unconverged (32 atoms, 72 k-points, spin-polarised): 32 min on 16 vCPUs (Intel Xeon).", "Our DFT code, r²SCAN single point with Bader charges (32 atoms, 72 k-points, spin-polarised): 34 min on 32 vCPUs (Intel Xeon).", "Together these used 27 vCPU-hours."]}}